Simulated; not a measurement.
{"material": "amorphous Al₇₂Si₁₈Ca₁₀ oxide", "nominal_atomic_percent": {"Al": 28.35, "Ca": 3.94, "O": 60.63, "Si": 7.09}, "how_its_cells_were_made": "The learned potential PET-MAD-S 1.6 cooled 6 melts of about 99 atoms (starting temperature 3100 to 3500 K) at 68 to 76 K/ps, with its pressure corrected to DFT's, to 45% of their starting temperature, and then to 300 K in a few ps. VASP, in r²SCAN+rVV10 without spin, then relaxed each glass's atoms and volume at 0 K. Springs kept the hot anions from pairing. So fast a quench leaves more disorder than a real glass has, and the composition may really crystallise or unmix.", "cell": "Number 3 of 6. One cell's values scatter about the glass's.", "atoms_in_the_cell": {"Al": 28, "Ca": 4, "O": 60, "Si": 7}, "structure": {"method": "A learned potential's quench, last relaxed in r²SCAN+rVV10 by our DFT code.", "cubic_cell_side_angstrom": 10.531, "positions_angstrom": {"Al": [[7.18, 8.13, 4.91], [6.8, 1.5, 6.43], [0.84, 5.1, 1.47], [4.36, 3.2, 5.12], [8.65, 1.6, 8.52], [1.42, 4.23, 4.25], [3.39, 8.83, 4.19], [8.22, 2.35, 3.84], [1.26, 7.43, 3.67], [1.66, 7.0, 9.16], [9.13, 3.3, 0.64], [3.31, 7.07, 1.33], [6.22, 0.78, 9.47], [5.94, 5.1, 1.16], [0.38, 8.26, 1.23], [8.69, 9.52, 0.35], [5.12, 6.38, 3.91], [8.97, 6.21, 10.29], [9.75, 6.8, 7.6], [1.34, 9.21, 6.6], [6.58, 4.78, 5.5], [9.26, 9.77, 6.34], [5.51, 0.47, 4.21], [3.54, 1.87, 10.27], [0.09, 2.13, 2.58], [6.81, 9.68, 2.23], [3.0, 1.59, 3.26], [9.65, 10.01, 3.53]], "Ca": [[0.95, 1.85, 6.84], [3.09, 6.51, 6.33], [6.59, 3.97, 8.9], [3.14, 9.53, 9.26]], "O": [[9.62, 1.24, 3.82], [6.83, 8.68, 0.75], [9.14, 2.98, 7.24], [2.75, 3.31, 9.71], [3.39, 2.41, 6.48], [6.24, 9.22, 3.83], [2.09, 8.07, 7.83], [3.66, 2.05, 1.6], [8.71, 9.08, 4.78], [0.31, 3.56, 5.42], [0.31, 8.87, 2.95], [8.77, 2.95, 2.31], [5.87, 7.28, 8.96], [2.91, 5.79, 8.78], [4.19, 1.17, 8.67], [4.45, 7.64, 4.92], [9.98, 4.85, 0.46], [7.42, 5.48, 0.33], [3.76, 10.49, 3.92], [7.94, 0.2, 9.82], [9.47, 5.6, 6.4], [1.82, 7.87, 0.17], [9.33, 7.82, 0.43], [4.79, 4.95, 4.9], [2.14, 0.72, 10.27], [1.43, 1.1, 2.87], [8.33, 2.9, 9.75], [1.92, 8.41, 5.12], [10.14, 8.41, 7.1], [6.5, 5.54, 7.12], [2.78, 3.18, 4.21], [1.68, 5.91, 4.58], [4.87, 4.8, 10.28], [7.11, 1.24, 4.64], [4.3, 8.04, 0.28], [10.52, 2.06, 0.75], [5.44, 1.89, 0.12], [4.9, 6.22, 2.16], [6.72, 1.85, 8.18], [4.84, 2.12, 3.74], [5.98, 0.66, 2.25], [5.99, 3.15, 6.04], [7.11, 8.11, 6.67], [8.52, 9.95, 2.11], [8.27, 0.48, 7.0], [0.1, 6.31, 9.01], [0.6, 6.65, 2.18], [6.84, 6.41, 4.44], [8.2, 3.87, 4.92], [2.67, 10.46, 7.05], [2.83, 7.89, 2.8], [6.04, 3.57, 2.02], [8.28, 6.74, 8.61], [0.28, 10.48, 5.96], [2.54, 5.42, 0.81], [5.45, 9.75, 9.36], [0.75, 3.85, 2.67], [10.44, 1.14, 8.83], [5.23, 0.51, 6.19], [10.49, 9.95, 0.33]], "Si": [[5.31, 2.14, 1.85], [3.9, 1.0, 7.08], [6.9, 6.97, 7.77], [9.42, 4.03, 6.07], [5.7, 8.38, 10.14], [3.29, 4.77, 9.97], [0.53, 0.86, 10.3]]}}, "density": {"method": "The volume that VASP's r²SCAN+rVV10 gave after the learned potential's quench.", "known_error": "It was 4% from the measured density (root mean square) in 45 oxide glasses and dense films.", "g_per_cm3": 2.95}, "thermal_conductivity": {"method": "Calculated by the harmonic theory of Allen and Feldman, in r²SCAN+rVV10 without spin, by our plane-wave PAW DFT code. That relaxed the cell's atoms again at its volume, to 0.003 eV/Å, and found its force constants by perturbation theory, at 500 eV and Γ. They were interpolated to 4×4×4 wavevectors, with the long-ranged forces of the Born charges. A mode's diffusivity sums its couplings to the others by the heat flux, and we gave that sum's delta function a Gaussian's standard deviation of 1.5 meV, which is four spacings of the lower half of the modes. The modes have Bose–Einstein statistics, and the structure is frozen at every temperature. Anharmonicity, the long free paths of sound waves, any electrons' heat and a film's interfaces are left out.", "known_error": "It usually reads low, and it failed its check on films. For about 55 bulk oxide glasses at room temperature, it gave a median 0.8 of the measured value, and 0.65 to 1.1 for eight in ten. About a quarter of those were measured as diffusivities, which we multiplied by our own heat capacities. For 19 oxide and nitride films the median was 0.8 too, but that range was 0.5 to 1.6, and it predicted the changes between one laboratory's films no better than assuming none. In–Zn and In–Ga–Zn oxides read 0.45 to 0.75, and no oxide of Hf or Zr could be checked. Other temperatures are nearly unchecked, and the cold values can be much lower still, as Si₃N₄'s was at 100 K.", "at_300_k_w_per_m_k": 1.28, "along_x_y_and_z_at_300_k_w_per_m_k": [1.3, 1.24, 1.3], "by_temperature_w_per_m_k": {"100 K": 0.524, "150 K": 0.805, "200 K": 1.01, "250 K": 1.17, "300 K": 1.28, "400 K": 1.42, "500 K": 1.5, "600 K": 1.56}}, "dielectric_response": {"method": "Perturbation theory in r²SCAN+rVV10 by our DFT code, on a shifted 2×2×2 mesh, with the ions' part from the harmonic modes at Γ. One soft mode can dominate that part in a cell.", "known_error": "These weren't themselves checked against measurements. In 356 oxide cells both constants were a median 2% above those of a method in VASP, whose static constant erred by about 25% against measured oxides. That one was 1.6 to 1.8 times too high for five of nine films with much La or Zr, and only 0.4 to 0.6 of the four highest measured constants, those of Nb₂O₅, SrTa₂O₆, LaLuO₃ and a bismuth borate.", "electronic_dielectric_constant": 2.68, "static_dielectric_constant": 7.35, "mean_born_charges_e": {"Al": 2.74, "Ca": 2.34, "O": -1.8, "Si": 3.15}}, "run_times": ["r²SCAN+rVV10 relaxation, perturbation theory with a field and Allen–Feldman sums in our DFT code (99 atoms): 338 s on 16 vCPUs (AMD EPYC)."]}